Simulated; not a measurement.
{"formula": "Li3Al2", "space_group": "R-3m", "property": "electric field gradients and quadrupole couplings", "method": {"name": "r²SCAN", "program": "dft", "known_error": "In our tests on 74 crystals, 83 quadrupole couplings of various elements lay typically 10% from the measured ones, and within 25% four times in five, though small ones can be far off."}, "notes": ["The gradients are for atoms at rest. Vzz is the tensor's principal value of largest size. A coupling is the size of eQVzz/h, for the isotope's tabulated quadrupole moment Q (Stone, IAEA, INDC(NDS)-0833, 2021). A site's number counts its element's sites in the structure's order."], "caution": "Some of these results are doubtful; see the notes after them.", "values": {"sites": {"Li1": {"Vzz_1e21_V_per_m2": -0.06, "asymmetry": 0.0, "isotope": "7Li", "quadrupole_coupling_size_MHz": 0.057, "highest_NQR_line_MHz": 0.028}, "Li2": {"Vzz_1e21_V_per_m2": -0.01}, "Al": {"Vzz_1e21_V_per_m2": 0.73, "asymmetry": 0.0, "Vzz_axis": "along c (towards a neighbouring Li)", "isotope": "27Al", "quadrupole_coupling_size_MHz": 2.6, "highest_NQR_line_MHz": 0.78}}}, "structure": {"cell": {"a": 4.45, "c": 14.153}, "sites": [["Li", "3a", 0, 0, 0], ["Li", "6c", 0, 0, 0.4032], ["Al", "6c", 0, 0, 0.1961]], "relaxed_in": "r²SCAN", "starting_structure": "a calculated one from the Materials Project"}, "ground_state": {"method": "r²SCAN", "program": "dft", "energy_above_hull_meV_per_atom": 0, "magnetic_order": "none"}, "notes_on_the_results": {"notes": ["By Löwdin's projections, Al's p orbital along the axis of Vzz holds 1.04 electrons, and the two across it 0.89 each on average. These counts move charge from anions to cations, so they compare only between sites with like neighbours, and to about 0.03 electron. In our tests an imbalance of under 0.2 electron followed the gradient poorly.", "At Li1 and Li2, a coarser mesh of k-points may change the gradient by up to a quarter, or by 0.04 × 10²¹ V/m² where it is small.", "At Li2 the asymmetry comes out as 0.00, and 7Li's coupling and highest NQR line as 0.0059 and 0.003 MHz. Only Vzz is given as a value, and it shows only that the gradient is near zero, since in a metal so small a one may be mostly the k-mesh's noise."]}, "run_times": {"this_property": ["r²SCAN single point with electric field gradients (5 atoms, 5,400 k-points): 4 s on 16 vCPUs (AMD EPYC).", "r²SCAN single point with electric field gradients (5 atoms, 2,560 k-points): 7 s on 4 vCPUs (AMD EPYC).", "r²SCAN single point (5 atoms, 11×11×11 k-mesh): 5 s on 4 vCPUs (AMD EPYC).", "Together these used 1.9 vCPU-minutes."]}}